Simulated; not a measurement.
{"material": "Mg(0001) on AlN(10−10) (wurtzite structure)", "family": "metal films on covalent crystals", "design": {"metal": "Mg(0001)", "substrate": "AlN(10-10)"}, "interface": "Mg(0001) on AlN(10−10) (wurtzite structure)", "metal_structure": "hcp", "model": "A clean film on a clean face, at 0 K. It is strained to a common cell with at least six of its atoms to a layer, and never to a smaller one or a multiple of that, even where the two lattices match, so it usually meets the face at many different sites. The work of adhesion is the work to part them, or twice the metal's surface energy if that is less. The contact angle follows from it by the Young–Dupré equation.", "method": "r²SCAN+rVV10 with PAW at 450 eV, in the DFT code. The learned potential PET-MAD searched for the face's reconstruction and the film's placing, and DFT relaxed the lowest that it found, with the ceramic's lower half held and the film's outer layers rigid. There is no dipole correction. Each material's crystal and surface energy, and an insulator's band edges, were calculated once beforehand, and aren't among this design's timed runs.", "check_against_measurements": {"summary": "This method failed its check. The work of adhesion was compared with published wetting, mostly read at second hand. Nearly all is of liquid drops, whose works were divided by 0.78, the median ratio of the liquids' measured tensions to the calculated surface energies. On 27 pairs, changes were 0.65 J/m² off, where 0.45 was allowed and predicting none gives 0.61, and the values were 0.7 J/m² too high on average, perhaps because the measured faces were oxidised. Changes of metal on one crystal were 0.44 off, against 0.70, and changes of crystal 0.92, against 0.36. The angle was not scored, and the height and the barrier are unchecked. Only six of the listed crystals were compared, and no film of Sb, Bi or a compound.", "properties": {}}, "caution": "Some of these results are doubtful; see the notes after them.", "work_of_adhesion_J_per_m2": 1.33, "work_to_part_J_per_m2": 1.54, "work_to_part_before_sides_relax_J_per_m2": 2.36, "work_to_part_by_PET_MAD_J_per_m2": 1.33, "given_back_as_sides_relax_J_per_m2": {"film": 0.45, "ceramic": 0.37}, "contact_angle_degrees": 0, "metal_surface_energy_J_per_m2": 0.66, "ceramic_surface_energy_mean_of_both_faces_J_per_m2": 2.61, "first_layer_above_highest_ceramic_atom_angstrom": 2.34, "first_layer_to_nearest_ceramic_atom": {"Mg–Al": {"least_angstrom": 2.92, "mean_angstrom": 3.07, "film_atoms": 11, "film_atoms_near_the_least": 11, "near_means_within_angstrom": 0.35}, "Mg–N": {"least_angstrom": 2.04, "mean_angstrom": 2.78, "film_atoms": 11, "film_atoms_near_the_least": 6, "near_means_within_angstrom": 0.35}}, "in_the_top_angstrom_of_a_cell_of_the_bare_face": "2 N and 2 Al", "area_angstrom2": 92.6, "film_principal_strains": [0.0306, -0.0698], "angle_as_laid_between_film_shortest_in_plane_bond_and_face_shortest_repeat_degrees": 17.8, "k_mesh": [3, 2, 1], "electron_barrier_with_HSE06_edges_eV": 2.82, "ceramic_HSE06_gap_on_its_mesh_eV": 5.63, "barrier_range_over_the_middle_atoms_eV": 0.44, "barrier_definition": "The bulk's HSE06 conduction edge, lined up on the electrostatic potential at the slab's middle atoms, less the slab's r²SCAN+rVV10 Fermi level. The range is the span of those atoms' line-ups. That span is between single sites of a thin, relaxed slab, and isn't the mean's error. In 173 test designs the innermost atoms alone moved the mean by at most about 0.25 eV.", "bulk_HSE06_and_r2SCAN_edges_seconds_on_16_CPUs": 20, "structure_relaxed_by_PET_MAD": {"cell_angstrom": [[6.206, 4.973, 0.0], [-6.206, 9.945, 0.0], [0.0, 0.0, 30.368]], "elements": ["Al", "Al", "Al", "Al", "Al", "Al", "N", "N", "N", "N", "N", "N", "Al", "Al", "Al", "Al", "Al", "Al", "N", "N", "N", "N", "N", "N", "Al", "Al", "Al", "Al", "Al", "Al", "N", "N", "N", "N", "N", "N", "Al", "Al", "Al", "Al", "Al", "Al", "N", "N", "N", "N", "N", "N", "Al", "Al", "Al", "Al", "Al", "Al", "N", "N", "N", "N", "N", "N", "Al", "Al", "Al", "Al", "Al", "Al", "N", "N", "N", "N", "N", "N", "Al", "Al", "Al", "Al", "Al", "Al", "N", "N", "N", "N", "N", "N", "Al", "Al", "Al", "Al", "Al", "Al", "N", "N", "N", "N", "N", "N", "Mg", "Mg", "Mg", "Mg", "Mg", "Mg", "Mg", "Mg", "Mg", "Mg", "Mg", "Mg", "Mg", "Mg", "Mg", "Mg", "Mg", "Mg", "Mg", "Mg", "Mg", "Mg", "Mg", "Mg", "Mg", "Mg", "Mg", "Mg", "Mg", "Mg", "Mg", "Mg", "Mg", "Mg", "Mg", "Mg", "Mg", "Mg", "Mg", "Mg", "Mg", "Mg", "Mg", "Mg"], "positions_angstrom": [[-3.103, 10.072, 5.695], [3.103, 5.099, 5.695], [0.0, 5.099, 5.695], [0.0, 10.072, 5.695], [0.0, 0.127, 5.695], [-3.103, 5.099, 5.695], [-3.103, 6.848, 5.5], [-3.103, 11.821, 5.5], [-0.0, 1.876, 5.5], [0.0, 6.848, 5.5], [0.0, 11.821, 5.5], [3.103, 6.848, 5.5], [-1.551, 7.432, 6.265], [-1.551, 12.405, 6.265], [1.552, 2.459, 6.265], [1.552, 7.432, 6.265], [1.552, 12.405, 6.265], [4.654, 7.432, 6.265], [-1.551, 9.331, 6.333], [4.655, 4.358, 6.333], [1.552, 4.358, 6.333], [1.552, 9.331, 6.333], [-4.654, 9.331, 6.333], [-1.551, 4.358, 6.333], [-1.551, 9.961, 8.169], [4.654, 4.988, 8.169], [1.552, 4.988, 8.169], [1.552, 9.961, 8.169], [-4.654, 9.96, 8.169], [-1.551, 4.988, 8.169], [-1.552, 6.874, 8.143], [-1.552, 11.846, 8.143], [1.551, 1.901, 8.143], [1.551, 6.874, 8.143], [1.551, 11.846, 8.143], [4.654, 6.874, 8.143], [-3.103, 7.455, 9.022], [-3.103, 12.428, 9.022], [0.0, 2.483, 9.022], [-0.0, 7.455, 9.022], [0.0, 12.428, 9.022], [3.103, 7.455, 9.022], [-3.103, 9.353, 9.022], [3.103, 4.38, 9.022], [-0.0, 4.38, 9.022], [-0.0, 9.353, 9.022], [-0.0, 14.326, 9.022], [3.103, 9.353, 9.022], [-3.104, 9.947, 10.821], [3.102, 4.976, 10.82], [-0.003, 4.977, 10.819], [-0.002, 9.947, 10.821], [-0.001, 14.923, 10.818], [3.099, 9.949, 10.822], [-3.104, 6.873, 10.838], [-3.104, 11.844, 10.836], [-0.001, 1.901, 10.834], [-0.002, 6.873, 10.837], [-0.004, 11.843, 10.832], [3.105, 6.873, 10.833], [-1.552, 7.466, 11.711], [-1.552, 12.441, 11.705], [1.55, 2.497, 11.703], [1.554, 7.469, 11.701], [-4.661, 7.466, 11.701], [-1.551, 2.499, 11.706], [-1.553, 9.358, 11.718], [4.657, 4.389, 11.714], [1.547, 4.388, 11.711], [1.548, 9.361, 11.722], [-4.657, 9.36, 11.717], [-1.554, 4.391, 11.718], [-1.552, 9.932, 13.514], [4.66, 4.976, 13.507], [1.549, 4.97, 13.504], [1.54, 9.932, 13.524], [-4.663, 9.943, 13.511], [-1.56, 4.967, 13.515], [-1.557, 6.859, 13.554], [-1.551, 11.828, 13.535], [1.548, 1.891, 13.533], [1.563, 6.86, 13.521], [1.533, 11.826, 13.525], [4.659, 6.87, 13.537], [-3.126, 7.488, 14.354], [3.102, 2.526, 14.36], [0.002, 2.538, 14.378], [0.016, 7.476, 14.368], [-0.005, 12.476, 14.372], [3.103, 7.501, 14.374], [-3.106, 9.336, 14.354], [3.105, 4.374, 14.331], [-0.005, 4.394, 14.37], [-0.014, 9.327, 14.376], [-0.003, 14.328, 14.375], [3.099, 9.356, 14.377], [-4.586, 22.05, 17.169], [-3.182, 24.63, 16.341], [-0.02, 19.734, 16.38], [-0.07, 24.507, 16.389], [-1.521, 26.998, 17.157], [0.01, 14.668, 16.406], [1.516, 17.228, 17.168], [1.532, 22.067, 17.17], [-3.127, 19.646, 16.398], [3.144, 19.661, 16.311], [-1.594, 17.141, 17.176], [-2.815, 20.951, 19.524], [-2.272, 24.112, 19.263], [-0.549, 18.704, 19.552], [-0.034, 21.883, 19.721], [0.563, 25.032, 19.455], [-5.136, 23.237, 19.762], [1.664, 16.338, 19.876], [2.226, 19.605, 19.321], [2.849, 22.773, 19.746], [-1.779, 27.29, 19.949], [-1.144, 15.441, 19.6], [-3.358, 22.644, 22.306], [-2.794, 25.808, 22.306], [-1.101, 20.384, 22.306], [-0.537, 23.548, 22.306], [0.027, 26.712, 22.306], [0.591, 14.959, 22.306], [1.156, 18.123, 22.306], [1.72, 21.288, 22.306], [-3.922, 19.48, 22.306], [3.976, 19.028, 22.306], [-1.665, 17.219, 22.306], [-2.794, 20.836, 24.868], [-2.23, 24.0, 24.868], [-0.537, 18.576, 24.868], [0.027, 21.74, 24.868], [0.591, 24.904, 24.868], [-5.05, 23.096, 24.868], [1.72, 16.315, 24.868], [2.284, 19.48, 24.868], [2.848, 22.644, 24.868], [-1.665, 27.165, 24.868], [-1.101, 15.411, 24.868]]}, "structure_relaxed_by_DFT": {"cell_angstrom": [[6.206, 4.973, 0.0], [-6.206, 9.945, 0.0], [0.0, 0.0, 30.368]], "elements": ["Al", "Al", "Al", "Al", "Al", "Al", "N", "N", "N", "N", "N", "N", "Al", "Al", "Al", "Al", "Al", "Al", "N", "N", "N", "N", "N", "N", "Al", "Al", "Al", "Al", "Al", "Al", "N", "N", "N", "N", "N", "N", "Al", "Al", "Al", "Al", "Al", "Al", "N", "N", "N", "N", "N", "N", "Al", "Al", "Al", "Al", "Al", "Al", "N", "N", "N", "N", "N", "N", "Al", "Al", "Al", "Al", "Al", "Al", "N", "N", "N", "N", "N", "N", "Al", "Al", "Al", "Al", "Al", "Al", "N", "N", "N", "N", "N", "N", "Al", "Al", "Al", "Al", "Al", "Al", "N", "N", "N", "N", "N", "N", "Mg", "Mg", "Mg", "Mg", "Mg", "Mg", "Mg", "Mg", "Mg", "Mg", "Mg", "Mg", "Mg", "Mg", "Mg", "Mg", "Mg", "Mg", "Mg", "Mg", "Mg", "Mg", "Mg", "Mg", "Mg", "Mg", "Mg", "Mg", "Mg", "Mg", "Mg", "Mg", "Mg", "Mg", "Mg", "Mg", "Mg", "Mg", "Mg", "Mg", "Mg", "Mg", "Mg", "Mg"], "positions_angstrom": [[-3.103, 10.072, 5.695], [3.103, 5.099, 5.695], [0.0, 5.099, 5.695], [0.0, 10.072, 5.695], [0.0, 0.127, 5.695], [-3.103, 5.099, 5.695], [-3.103, 6.848, 5.5], [-3.103, 11.821, 5.5], [0.0, 1.876, 5.5], [0.0, 6.848, 5.5], [0.0, 11.821, 5.5], [3.103, 6.848, 5.5], [-1.551, 7.432, 6.265], [-1.551, 12.405, 6.265], [1.552, 2.459, 6.265], [1.552, 7.432, 6.265], [1.552, 12.405, 6.265], [4.654, 7.432, 6.265], [-1.551, 9.331, 6.333], [4.655, 4.358, 6.333], [1.552, 4.358, 6.333], [1.552, 9.331, 6.333], [-4.654, 9.331, 6.333], [-1.551, 4.358, 6.333], [-1.551, 9.961, 8.169], [4.654, 4.988, 8.169], [1.552, 4.988, 8.169], [1.552, 9.961, 8.169], [-4.654, 9.96, 8.169], [-1.551, 4.988, 8.169], [-1.552, 6.874, 8.143], [-1.552, 11.846, 8.143], [1.551, 1.901, 8.143], [1.551, 6.874, 8.143], [1.551, 11.846, 8.143], [4.654, 6.874, 8.143], [-3.103, 7.455, 9.022], [-3.103, 12.428, 9.022], [0.0, 2.483, 9.022], [0.0, 7.455, 9.022], [0.0, 12.428, 9.022], [3.103, 7.455, 9.022], [-3.103, 9.353, 9.022], [3.103, 4.38, 9.022], [0.0, 4.38, 9.022], [0.0, 9.353, 9.022], [0.0, 14.326, 9.022], [3.103, 9.353, 9.022], [-3.1, 9.942, 10.827], [3.107, 4.971, 10.825], [0.001, 4.972, 10.825], [0.001, 9.942, 10.826], [0.003, 14.918, 10.824], [3.102, 9.946, 10.827], [-3.101, 6.87, 10.832], [-3.1, 11.84, 10.829], [0.003, 1.897, 10.828], [-0.0, 6.869, 10.832], [-0.001, 11.84, 10.824], [3.11, 6.868, 10.825], [-1.55, 7.458, 11.725], [-1.548, 12.432, 11.712], [1.554, 2.487, 11.711], [1.559, 7.461, 11.704], [-4.658, 7.459, 11.709], [-1.547, 2.49, 11.712], [-1.549, 9.35, 11.709], [4.661, 4.381, 11.705], [1.553, 4.379, 11.701], [1.552, 9.353, 11.71], [-4.654, 9.354, 11.708], [-1.551, 4.384, 11.707], [-1.546, 9.916, 13.521], [4.671, 4.962, 13.515], [1.562, 4.956, 13.509], [1.546, 9.918, 13.528], [-4.654, 9.929, 13.52], [-1.554, 4.952, 13.519], [-1.553, 6.847, 13.55], [-1.545, 11.815, 13.52], [1.555, 1.883, 13.523], [1.577, 6.849, 13.5], [1.535, 11.814, 13.509], [4.67, 6.86, 13.522], [-3.129, 7.464, 14.38], [3.112, 2.508, 14.37], [0.008, 2.525, 14.388], [0.034, 7.447, 14.374], [0.0, 12.454, 14.386], [3.115, 7.478, 14.384], [-3.1, 9.319, 14.35], [3.116, 4.359, 14.333], [0.005, 4.382, 14.359], [-0.005, 9.302, 14.367], [0.007, 14.311, 14.373], [3.105, 9.335, 14.368], [-4.529, 22.054, 17.141], [-3.147, 24.642, 16.346], [-0.008, 19.772, 16.371], [-0.057, 24.478, 16.392], [-1.453, 26.976, 17.162], [0.037, 14.669, 16.417], [1.547, 17.26, 17.169], [1.572, 22.062, 17.162], [-3.102, 19.659, 16.394], [3.178, 19.667, 16.33], [-1.56, 17.166, 17.171], [-2.832, 20.987, 19.564], [-2.281, 24.181, 19.342], [-0.583, 18.714, 19.583], [-0.046, 21.916, 19.679], [0.568, 25.055, 19.442], [-5.171, 23.267, 19.692], [1.625, 16.361, 19.848], [2.186, 19.637, 19.352], [2.826, 22.796, 19.733], [-1.824, 27.34, 19.913], [-1.181, 15.46, 19.574], [-3.366, 22.66, 22.232], [-2.802, 25.824, 22.232], [-1.109, 20.399, 22.232], [-0.545, 23.564, 22.232], [0.019, 26.728, 22.232], [0.583, 14.975, 22.232], [1.147, 18.139, 22.232], [1.711, 21.303, 22.232], [-3.93, 19.495, 22.232], [3.968, 19.043, 22.232], [-1.674, 17.235, 22.232], [-2.802, 20.851, 24.794], [-2.238, 24.016, 24.794], [-0.545, 18.591, 24.794], [0.019, 21.756, 24.794], [0.583, 24.92, 24.794], [-5.059, 23.112, 24.794], [1.711, 16.331, 24.794], [2.276, 19.495, 24.794], [2.84, 22.66, 24.794], [-1.674, 27.18, 24.794], [-1.109, 15.427, 24.794]]}, "work_of_adhesion_is_capped": "The calculated work to part is larger than the metal's own work of cohesion, so the work of adhesion is the latter. The work to part is the interface's, and a margin of under about 0.1 J/m² doesn't settle which would break first.", "notes_on_the_results": {"warnings": ["The first layer's atoms have moved sideways against one another by 1.0 Å in rms, so that layer has turned or rearranged under the rest of the film, and the results are for that structure. In PET-MAD this placing takes 1.33 J/m² to part, against a median of 1.25 for all 16.", "Relaxed from where they part, the two sides would give 1.81 J/m². The work to part is less, since a side lies lower when it's relaxed as it was first made."]}, "run_times": ["search of a film's placings with PET-MAD (140 atoms): 185 s on 16 vCPUs (AMD EPYC).", "r²SCAN+rVV10 relaxation of a slab, 5 runs (44 to 140 atoms): 45 to 392 s each on 16 vCPUs (Intel Xeon).", "r²SCAN+rVV10 levels of a slab (140 atoms): 90 s on 16 vCPUs (Intel Xeon)."]}